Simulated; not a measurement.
{"material": "amorphous Hf₄₆Al₂₉Ta₂₅ oxide", "nominal_atomic_percent": {"Al": 9.73, "Hf": 15.44, "O": 66.44, "Ta": 8.39}, "how_its_cells_were_made": "The learned potential PET-MAD-S 1.6 cooled 6 melts of about 99 atoms (starting temperature 3900 to 4500 K) at 87 to 99 K/ps, with its pressure corrected to DFT's, to 45% of their starting temperature, and then to 300 K in a few ps. VASP, in r²SCAN+rVV10 without spin, then relaxed each glass's atoms and volume at 0 K. Springs kept the hot anions from pairing. So fast a quench leaves more disorder than a real glass has, and the composition may really crystallise or unmix.", "cell": "Number 6 of 6. One cell's values scatter about the glass's.", "atoms_in_the_cell": {"Al": 10, "Hf": 16, "O": 67, "Ta": 8}, "structure": {"method": "A learned potential's quench, last relaxed in r²SCAN+rVV10 by our DFT code.", "cubic_cell_side_angstrom": 10.732, "positions_angstrom": {"Al": [[0.33, 9.29, 3.0], [7.15, 10.4, 10.34], [0.35, 2.95, 9.99], [2.18, 2.08, 7.0], [10.06, 1.06, 3.64], [0.52, 8.31, 5.61], [5.99, 4.47, 3.39], [1.63, 3.14, 4.61], [2.98, 4.49, 9.12], [9.73, 1.96, 7.15]], "Hf": [[3.21, 9.02, 4.15], [5.3, 8.19, 9.67], [4.27, 1.35, 9.13], [10.26, 5.77, 3.92], [4.5, 1.21, 4.28], [4.7, 2.6, 1.39], [8.62, 8.31, 8.0], [8.02, 5.2, 6.18], [7.74, 2.21, 4.87], [2.71, 6.9, 6.85], [8.46, 8.62, 4.64], [6.33, 5.03, 10.35], [5.79, 10.25, 6.93], [8.57, 3.51, 1.51], [4.19, 10.17, 1.41], [0.17, 5.01, 7.26]], "O": [[3.28, 0.13, 3.12], [6.6, 6.75, 8.97], [9.41, 1.38, 5.44], [3.16, 7.31, 5.02], [7.04, 9.39, 8.87], [1.59, 8.75, 7.2], [7.02, 4.08, 4.73], [10.51, 7.81, 3.93], [7.78, 3.25, 10.23], [6.51, 4.33, 8.18], [5.42, 0.9, 2.24], [0.11, 6.05, 1.88], [10.51, 3.45, 0.89], [1.77, 3.98, 10.32], [7.32, 9.08, 6.4], [4.73, 10.06, 8.7], [2.75, 0.57, 7.96], [4.98, 3.28, 10.25], [8.58, 1.21, 8.33], [6.38, 3.99, 1.66], [3.14, 2.94, 8.29], [8.54, 6.59, 4.8], [10.57, 8.67, 1.23], [8.78, 7.92, 10.0], [6.45, 6.42, 6.23], [6.33, 0.91, 5.21], [1.29, 3.52, 6.32], [5.82, 6.17, 3.32], [0.26, 0.28, 1.99], [6.32, 1.15, 9.97], [10.05, 9.72, 8.69], [1.43, 9.6, 10.14], [9.85, 4.52, 5.53], [0.81, 6.55, 5.97], [4.33, 10.1, 5.52], [3.54, 8.45, 0.01], [1.32, 9.56, 4.62], [0.48, 6.92, 10.29], [1.85, 5.59, 8.23], [4.5, 8.52, 2.6], [1.34, 4.61, 3.57], [8.57, 2.01, 2.98], [6.0, 9.43, 0.59], [3.65, 1.04, 0.29], [8.21, 7.58, 2.04], [8.16, 3.06, 6.82], [9.53, 10.08, 3.7], [3.0, 2.07, 5.34], [10.37, 3.36, 8.42], [9.17, 6.19, 7.62], [9.73, 8.71, 6.33], [1.98, 8.69, 2.3], [2.58, 6.08, 1.1], [5.81, 6.8, 0.61], [3.89, 5.24, 6.66], [5.72, 1.55, 7.6], [4.41, 7.63, 7.79], [0.67, 2.07, 3.77], [8.33, 5.42, 0.33], [8.66, 0.04, 0.36], [0.56, 1.08, 7.23], [2.93, 3.38, 1.87], [4.39, 5.54, 9.42], [0.47, 1.2, 9.97], [6.74, 8.91, 3.71], [8.9, 4.75, 2.89], [4.92, 3.07, 3.53]], "Ta": [[7.21, 2.4, 8.63], [1.53, 4.58, 1.55], [9.41, 6.95, 0.65], [1.78, 7.8, 0.59], [6.25, 7.67, 2.36], [1.11, 10.23, 8.29], [10.48, 10.48, 0.3], [5.37, 5.84, 7.59]]}}, "density": {"method": "The volume that VASP's r²SCAN+rVV10 gave after the learned potential's quench.", "known_error": "It was 4% from the measured density (root mean square) in 45 oxide glasses and dense films.", "g_per_cm3": 7.58}, "thermal_conductivity": {"method": "Calculated by the harmonic theory of Allen and Feldman, in r²SCAN+rVV10 without spin, by our plane-wave PAW DFT code. That relaxed the cell's atoms again at its volume, to 0.003 eV/Å, and found its force constants by perturbation theory, at 500 eV and Γ. They were interpolated to 4×4×4 wavevectors, with the long-ranged forces of the Born charges. A mode's diffusivity sums its couplings to the others by the heat flux, and we gave that sum's delta function a Gaussian's standard deviation of 1.2 meV, which is four spacings of the lower half of the modes. The modes have Bose–Einstein statistics, and the structure is frozen at every temperature. Anharmonicity, the long free paths of sound waves, any electrons' heat and a film's interfaces are left out.", "known_error": "It usually reads low, and it failed its check on films. For about 55 bulk oxide glasses at room temperature, it gave a median 0.8 of the measured value, and 0.65 to 1.1 for eight in ten. About a quarter of those were measured as diffusivities, which we multiplied by our own heat capacities. For 19 oxide and nitride films the median was 0.8 too, but that range was 0.5 to 1.6, and it predicted the changes between one laboratory's films no better than assuming none. In–Zn and In–Ga–Zn oxides read 0.45 to 0.75, and no oxide of Hf or Zr could be checked. Other temperatures are nearly unchecked, and the cold values can be much lower still, as Si₃N₄'s was at 100 K.", "at_300_k_w_per_m_k": 0.758, "along_x_y_and_z_at_300_k_w_per_m_k": [0.774, 0.757, 0.742], "by_temperature_w_per_m_k": {"100 K": 0.351, "150 K": 0.494, "200 K": 0.607, "250 K": 0.694, "300 K": 0.758, "400 K": 0.841, "500 K": 0.89, "600 K": 0.919}}, "dielectric_response": {"method": "Perturbation theory in r²SCAN+rVV10 by our DFT code, on a shifted 2×2×2 mesh, with the ions' part from the harmonic modes at Γ. One soft mode can dominate that part in a cell.", "known_error": "These weren't themselves checked against measurements. In 356 oxide cells both constants were a median 2% above those of a method in VASP, whose static constant erred by about 25% against measured oxides. That one was 1.6 to 1.8 times too high for five of nine films with much La or Zr, and only 0.4 to 0.6 of the four highest measured constants, those of Nb₂O₅, SrTa₂O₆, LaLuO₃ and a bismuth borate.", "electronic_dielectric_constant": 3.97, "static_dielectric_constant": 16.0, "mean_born_charges_e": {"Al": 3.09, "Hf": 4.92, "O": -2.31, "Ta": 5.66}}, "run_times": ["r²SCAN+rVV10 relaxation, perturbation theory with a field and Allen–Feldman sums in our DFT code (101 atoms): 756 s on 16 vCPUs (AMD EPYC)."]}